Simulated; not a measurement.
{"formula": "Ti6NbIr5", "space_group": "Immm", "property": "relaxed structure and formation energy", "method": {"name": "r²SCAN", "program": "dft", "known_error": "On alloys and other crystals with few anions or none in our tests, it missed measured formation enthalpies by 0.05 eV per atom and volumes by 1.5% on average. Its competing phases and elements may have used any of our builds. Put on one zero, their energies agreed within 0.13 meV per atom in nine of ten, but about one magnetic run in fifty ended in another state."}, "notes": ["A learned potential took the relaxation's first steps, and DFT finished it. No distortion of lower symmetry was looked for, except any that an order of spins or orbitals brings, so the crystal may be unstable against one.", "The values with spin–orbit coupling rest on a further run, with no atom moved. All the others leave it out.", "The hull is built from a list of measured and predicted phases of these elements, in the same method. Most of those were relaxed by a learned potential and then loosely by DFT, which in a few left the potential's cell as it was.", "In our tests the cohesive energies of 22 transition metals missed by 0.4 eV per atom on average, and a compound carries its elements' errors in proportion.", "The states at the Fermi level are averaged over about 0.1 eV.", "A label such as Ti1 counts that element's sites, in the structure's order.", "The formation energy is relative to ω-Ti (lower in r²SCAN than its usual form), bcc Nb and fcc Ir."], "caution": "Some of these results are doubtful; see the notes after them.", "values": {"formation_energy_eV_per_atom": -0.864, "energy_above_hull_meV_per_atom": 0, "cohesive_energy_eV_per_atom": 6.71, "band_gap_eV": 0.0, "states_at_fermi_level_per_eV_per_atom": 0.45, "unenhanced_sommerfeld_coefficient_mJ_per_K2_per_mol_of_atoms": 1.07, "density_g_per_cm3": 12.32, "volume_Å3_per_atom": 15.07, "magnetic_order": "none", "formation_energy_with_spin_orbit_eV_per_atom": -0.861, "band_gap_with_spin_orbit_eV": 0.0, "states_at_fermi_level_with_spin_orbit_per_eV_per_atom": 0.45, "dimensions_of_bonding": 3, "is_polar": false, "nearest_neighbours_Å": {"Ti–Ir": 2.64, "Ti–Nb": 2.68}, "neighbours": {"Ti1": "6 Ir (2 at 2.68, 2 at 2.71 and 2 at 2.75 Å), 2 Nb at 2.68 Å and 6 Ti (4 at 3.06, 1 at 3.19 and 1 at 3.26 Å)", "Ti2": "7 Ir at 2.64 to 2.72 Å, 1 Nb at 2.69 Å and 6 Ti at 3.05 to 3.25 Å", "Nb": "8 Ti (4 at 2.68 and 4 at 2.69 Å) and 6 Ir (4 at 3.11 and 2 at 3.22 Å)", "Ir1": "8 Ti at 2.71 Å, 4 Ir at 3.03 Å and 2 Nb at 3.22 Å", "Ir2": "8 Ti (2 at 2.64, 4 at 2.69 and 2 at 2.75 Å), 2 Ir at 3.03 Å and 2 Nb at 3.11 Å", "Ir3": "8 Ti (2 at 2.68, 4 at 2.70 and 2 at 2.72 Å) and 4 Ir at 3.03 Å"}, "lowest_mixture_of_other_formulas": [{"formula": "TiIr", "space_group": "Cmmm", "share_of_atoms": 0.5, "formation_energy_eV_per_atom": -0.957, "structure_is_from": "OQMD"}, {"formula": "Ti3NbIr2", "space_group": "Cmmm", "share_of_atoms": 0.5, "formation_energy_eV_per_atom": -0.738, "structure_is_from": "Alexandria"}], "energy_above_that_mixture_meV_per_atom": -16}, "structure": {"cell": {"a": 4.321, "b": 6.446, "c": 12.98}, "sites": [["Ti", "4g", 0, 0.2472, 0], ["Ti", "8l", 0, 0.2524, 0.3331], ["Nb", "2b", 0, 0.5, 0.5], ["Ir", "2c", 0.5, 0.5, 0], ["Ir", "4i", 0, 0, 0.1728], ["Ir", "4j", 0.5, 0, 0.3364]], "relaxed_in": "r²SCAN", "before_relaxation": {"source": "a guess, made by putting other elements into another crystal's structure, and relaxing or resizing it with learned potentials", "space_group": "Immm", "cell": {"a": 4.38, "b": 6.347, "c": 13.113}, "sites": [["Ti", "4g", 0, 0.2477, 0], ["Ti", "8l", 0, 0.2513, 0.3342], ["Nb", "2b", 0, 0.5, 0.5], ["Ir", "2c", 0.5, 0.5, 0], ["Ir", "4i", 0, 0, 0.1703], ["Ir", "4j", 0.5, 0, 0.3336]]}}, "notes_on_the_results": {"notes": ["Learned potentials relaxed some other structures of this formula and put them higher, and DFT didn't calculate them, so one may still be lower. The nearest is in space group Cmmm, and is estimated to lie about 10 meV per atom higher.", "The relaxed crystal is itself among the listed phases, one built by analogy with a form of Ti₆NbRh₅.", "No lower state came from starting with parallel spins."]}, "run_times": {"relaxation_and_ground_state": ["The learned potential PET-MAD, first guess at the structure, which DFT may not use (12 atoms): 12 s on 4 vCPUs (Intel Xeon).", "r²SCAN single point, 5 runs (12 atoms): from 13 s (48 k-points, spin-polarised) to 50 s (480 k-points) on 4 vCPUs (AMD EPYC), summing to 2.4 min.", "r²SCAN relaxation, 2 runs (12 atoms): 12 s (192 k-points, 8 steps) and 20 s (480 k-points, 5 steps) on 16 vCPUs (AMD EPYC).", "r²SCAN single point with band energies (12 atoms, 243 k-points, bands at 220 k-points): 14 s on 16 vCPUs (AMD EPYC).", "r²SCAN single point with density of states (12 atoms, 135 k-points, 1,080-point k-mesh for the density of states): 12 s on 16 vCPUs (AMD EPYC).", "r²SCAN+SOC single point with density of states (12 atoms, 135 k-points, 1,080-point k-mesh for the density of states): 38 s on 16 vCPUs (AMD EPYC).", "Together these used 36 vCPU-minutes."]}}